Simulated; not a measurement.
{"formula": "Mg2CdZnO4", "space_group": "I-42m", "property": "Seebeck coefficient against doping and temperature", "of": {"carriers": "holes"}, "method": {"name": "Boltzmann equation at a constant relaxation time, on r²SCAN's bands with spin–orbit coupling", "program": "Our DFT code and BoltzTraP2 26.3.1", "known_error": "In our only tests with gaps over 1 eV in r²SCAN, on three oxides and TiCoSb, whose gaps reach 2.2 eV, it fell short of all 14 measured coefficients, typically by a third."}, "notes": ["BoltzTraP2 interpolated the bands from 136 k-points that symmetry leaves distinct, and misses further points near the edges by about 1 meV.", "Each mass is that of one parabolic band with as many holes and the same conductivity or Seebeck coefficient.", "The values without an axis are for grains of all orientations side by side.", "While one sign of carrier conducts, the coefficient depends on how the relaxation time changes with energy, and not on its length. The second set of values has scattering in proportion to the density of states, which in doped crystals missed measurements by more, nearly always falling short, and sometimes had the wrong sign.", "Doping only moves the Fermi level in the static crystal's bands, which is crude at 10²¹ per cm³. Phonon drag and polarons are left out, and whether the crystal can be so doped or so heated isn't calculated.", "The remaining notes are on the crystal's structure and ground state.", "The gap of an oxide of Zn, Cd, In or tetravalent Sn in r²SCAN is often half the real one."], "caution": "Some of these results are doubtful; see the notes after them.", "values": {"net_doping_per_cm3": [1e+18, 1e+19, 1e+20, 1e+21], "seebeck_coefficient_microvolt_per_K": {"300 K": [680, 482, 288, 124], "600 K": [789, 591, 394, 209], "900 K": [845, 647, 449, 256]}, "seebeck_coefficient_with_scattering_by_density_of_states_microvolt_per_K": {"300 K": [603, 406, 217, 62], "600 K": [706, 508, 312, 130], "900 K": [770, 572, 375, 186]}, "seebeck_coefficient_by_axis_microvolt_per_K": {"a": {"300 K": [684, 486, 291, 127], "600 K": [794, 596, 399, 214], "900 K": [850, 651, 454, 260]}, "c": {"300 K": [667, 469, 275, 113], "600 K": [768, 570, 373, 187], "900 K": [826, 628, 430, 238]}}, "conductivity_over_relaxation_time_1e18_per_ohm_m_s": {"300 K": [0.011, 0.11, 1.1, 10], "600 K": [0.0092, 0.092, 0.91, 8.5], "900 K": [0.0074, 0.074, 0.73, 7.0]}, "conductivity_over_relaxation_time_by_axis_1e18_per_ohm_m_s": {"a": {"300 K": [0.013, 0.13, 1.3, 12], "600 K": [0.011, 0.11, 1.1, 10], "900 K": [0.0091, 0.091, 0.91, 8.7]}, "c": {"300 K": [0.0075, 0.075, 0.74, 6.2], "600 K": [0.0054, 0.054, 0.53, 4.7], "900 K": [0.0039, 0.039, 0.39, 3.6]}}, "fermi_level_below_the_valence_band_top_eV": {"300 K": [-0.13, -0.07, -0.01, 0.08], "600 K": [-0.34, -0.22, -0.1, 0.04], "900 K": [-0.57, -0.39, -0.21, -0.02]}, "conductivity_mass_in_electron_masses": {"300 K": [2.5, 2.5, 2.5, 2.8], "600 K": [3.1, 3.1, 3.1, 3.3], "900 K": [3.8, 3.8, 3.8, 4.0]}, "seebeck_mass_in_electron_masses": {"300 K": [4.2, 4.2, 4.3, 4.7], "600 K": [4.9, 4.9, 5.0, 5.2], "900 K": [5.1, 5.1, 5.1, 5.1]}, "highest_power_factor_over_relaxation_time_1e10_W_per_m_K2_s": {"300 K": 16, "600 K": 37, "900 K": 46}, "doping_at_that_power_factor_per_cm3": {"300 K": 1e+21, "600 K": 1e+21, "900 K": 1e+21}, "seebeck_coefficient_at_that_power_factor_microvolt_per_K": {"300 K": 124, "600 K": 209, "900 K": 256}, "gap_of_these_bands_eV": 1.9}, "structure": {"cell": {"a": 4.707, "c": 9.241}, "sites": [["Mg", "4d", 0, 0.5, 0.25], ["Cd", "2a", 0, 0, 0], ["Zn", "2b", 0, 0, 0.5], ["O", "8i", 0.2304, 0.2304, 0.3649]], "relaxed_in": "r²SCAN", "starting_structure": "a calculated one from the Alexandria database"}, "ground_state": {"method": "r²SCAN", "program": "our DFT code", "energy_above_hull_meV_per_atom": 99, "magnetic_order": "none"}, "repeats": [{"of": "Boltzmann transport at a constant relaxation time", "report": ["It rests on VASP's bands in r²SCAN, with spin–orbit coupling. Only the bands were repeated. Any amount by which they were moved apart is set by the first code's gaps, and is unchecked. The interpolation, the sums and what is assumed of the scattering are the same for both codes.", "The bands then have a gap of 1.89 eV.", "At the same dopings, the Seebeck coefficients in μV/K are 679, 481, 287 and 124 at 300 K; 788, 590, 393 and 208 at 600 K; 845, 647, 449 and 256 at 900 K.", "The doped conductivities over the relaxation time, in 10¹⁸/(Ω m s), are 0.011, 0.11, 1.1 and 10 at 300 K; 0.0093, 0.092, 0.92 and 8.6 at 600 K; 0.0074, 0.074, 0.74 and 7.0 at 900 K."], "run_times": {"this_calculation": ["BoltzTraP2, band interpolation and Boltzmann transport (8 atoms, 18 bands, 136 irreducible k-points): 12 s on 4 vCPUs (AMD EPYC).", "BoltzTraP2, band interpolation and search for valleys (8 atoms, 18 bands, 136 irreducible k-points): 3 s on 4 vCPUs (AMD EPYC)."]}}], "notes_on_the_results": {"notes": ["The bands have a gap of 1.90 eV, against a gap of 1.91 eV without spin–orbit coupling.", "Within 0.3 eV of their top, the valence bands have maxima at Γ (one valley, shared by 2 bands).", "The highest power factor is sought among the dopings of 10¹⁷ to 10²¹ per cm³ that give the coefficient the carriers' own sign, and leave the Fermi level within 0.5 eV of the gap. At 300, 600 and 900 K it is still rising at one of those limits."]}, "run_times": {"this_property": ["Our DFT code, r²SCAN+SOC single point with band energies, 2 runs (8 atoms, 5×5×5 k-mesh): 9 s (bands at 48 k-points) and 13 s (bands at 99 k-points) on 16 vCPUs (AMD EPYC).", "Our DFT code, r²SCAN+SOC single point with band energies (8 atoms, 5×5×5 k-mesh, bands at 17 k-points): 16 s on 4 vCPUs (AMD EPYC).", "BoltzTraP2, band interpolation and Boltzmann transport (8 atoms, 18 bands, 136 irreducible k-points): 9 s on 4 vCPUs (AMD EPYC).", "BoltzTraP2, band interpolation and search for valleys (8 atoms, 18 bands, 136 irreducible k-points): 3 s on 4 vCPUs (AMD EPYC).", "Together these used 7.7 vCPU-minutes."]}}